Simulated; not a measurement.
{"formula": "Zr9Ir7In14", "space_group": "Fm-3m", "property": "magnetic moments under pressure", "method": {"name": "r²SCAN, from cells of slightly less and more volume with the shape and atoms relaxed, at 0 K", "program": "dft", "known_error": "In our tests of r²SCAN on three strongly magnetic metals, the net moment's fall with pressure was within 12% of the measured one in two of them, but three times too small in YFe₂, and in 29 crystals whose d ln m/d ln V was 1 or more, another meta-GGA found no magnetic order in half, and typically differed by a factor of two in the rest."}, "notes": ["The values leave out spin–orbit coupling."], "caution": "The crystal's structure or ground state is in some doubt; see the notes after the results.", "values": {"log_moment_slope_with_log_volume": null, "hydrostatic_bulk_modulus_GPa": 116}, "structure": {"cell": {"a": 13.59}, "sites": [["Zr", "4a", 0, 0, 0], ["Zr", "32f", 0.3753, 0.3753, 0.3753], ["Ir", "4b", 0.5, 0.5, 0.5], ["Ir", "24e", 0.2793, 0, 0], ["In", "8c", 0.25, 0.25, 0.25], ["In", "48h", 0, 0.172, 0.172]], "relaxed_in": "r²SCAN", "starting_structure": "a guess, made by putting other elements into another crystal's structure, and relaxing or resizing it with learned potentials"}, "ground_state": {"method": "r²SCAN", "program": "dft", "energy_above_hull_meV_per_atom": 6, "magnetic_order": "ferromagnetic"}, "notes_on_the_results": {"notes": ["With 2% less and more volume (steps of 0.02 in ln V), and the shape and atoms relaxed, in the same magnetic order, the pressure changes by +2.44 and −2.20 GPa, which is a bulk modulus of 116 GPa.", "The moments are too weak for a slope, at 0.016 μB per atom. From the squeezed cell to the stretched one, the integral of the spin density's size is 0.008, 0.016 and 0.022 μB per atom.", "The remaining notes are on the crystal's structure and ground state.", "DFT often gives a metal weak moments that the real one lacks, so this one's may not be real."]}, "run_times": {"this_property": ["r²SCAN relaxation in a fixed cell, 4 runs (30 atoms, 5×5×5 k-mesh, spin-polarised): from 75 s to 3.9 min (both of those: 7 steps) on 16 vCPUs, summing to 9.2 min."]}}